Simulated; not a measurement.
{"formula": "BaSrAmHfO6", "space_group": "P-1", "property": "electric field gradients and quadrupole couplings", "method": {"name": "r²SCAN", "program": "dft", "known_error": "In our tests on 74 crystals, none a known magnet or with a U, 83 quadrupole couplings lay typically 10% from the measured ones, but small ones can be far off, and in four salts with nearly degenerate d orbitals Fe's Mössbauer splittings were mostly 1.6 to 3 times too large."}, "notes": ["The gradients are for atoms at rest. Vzz is the tensor's principal value of largest size. A coupling is the size of eQVzz/h, for the isotope's tabulated quadrupole moment Q (Stone, IAEA, INDC(NDS)-0833, 2021). A site's number counts its element's sites in the structure's order.", "Spin–orbit coupling is left out, which can move the gradients at and beside Am and Hf. In our tests it moved some heavy elements' by next to nothing, and Bi's in Bi₂Se₃ by over half.", "The gradients are those of the magnetic state, whose order, uneven filling of the orbitals or slight distortion can give a site a gradient or an asymmetry that the structure's symmetry forbids. Where it makes a site's atoms differ, the largest is given. An NQR line leaves out the hyperfine field of that order, which would split it.", "The remaining notes are on the crystal's structure and ground state.", "Nearly all the compounds of Am from which the hull is built are copies of like elements' compounds, so a missing competing phase is likelier than usual.", "A partly filled 5f shell has several states in r²SCAN, and a calculation can end in one that is up to 0.1 eV per atom above the lowest, with another gap and another ranking of the magnetic orders. In our tests against measurement, r²SCAN bound trivalent americium too weakly, by about 0.8 eV for each Am atom, and tetravalent by 0.4. So it can make americium divalent where it really isn't.", "r²SCAN puts the filled 5f levels of americium too high and the empty ones too low, so the real gap may be much wider than r²SCAN's, as it was by 1.5 to 2 eV in our tests of three dioxides.", "r²SCAN can choose the wrong magnetic order, or give one to a crystal that really has none."], "caution": "The crystal's structure or ground state is in some doubt; see the notes after the results.", "values": {"sites": {"Ba": {"Vzz_1e21_V_per_m2": -4.17, "asymmetry": 0.34, "isotope": "137Ba", "quadrupole_coupling_size_MHz": 23.8, "highest_NQR_line_MHz": 12.1}, "Sr": {"Vzz_1e21_V_per_m2": -7.02, "asymmetry": 0.34, "isotope": "87Sr", "quadrupole_coupling_size_MHz": 51.8, "highest_NQR_line_MHz": 8.55}, "Am1": {"Vzz_1e21_V_per_m2": null}, "Am2": {"Vzz_1e21_V_per_m2": null}, "Hf1": {"Vzz_1e21_V_per_m2": -6.55, "asymmetry": 0.25, "isotope": "177Hf", "quadrupole_coupling_size_MHz": 534, "highest_NQR_line_MHz": 114}, "Hf2": {"Vzz_1e21_V_per_m2": 9.16, "asymmetry": 0.4, "isotope": "177Hf", "quadrupole_coupling_size_MHz": 746, "highest_NQR_line_MHz": 157}, "O1": {"Vzz_1e21_V_per_m2": 1.51, "asymmetry": 0.33, "Vzz_axis": "towards a neighbouring Am", "isotope": "17O", "quadrupole_coupling_size_MHz": 0.937, "highest_NQR_line_MHz": 0.275}, "O2": {"Vzz_1e21_V_per_m2": 1.42, "asymmetry": 0.7, "Vzz_axis": "at 26° to its shortest bond (to Hf)", "isotope": "17O", "quadrupole_coupling_size_MHz": 0.877, "highest_NQR_line_MHz": 0.244}, "O3": {"Vzz_1e21_V_per_m2": 1.62, "asymmetry": 0.74, "Vzz_axis": "towards a neighbouring Am", "isotope": "17O", "quadrupole_coupling_size_MHz": 1.0, "highest_NQR_line_MHz": 0.277}, "O4": {"Vzz_1e21_V_per_m2": 1.58, "asymmetry": 0.49, "Vzz_axis": "at 32° to its shortest bond (to Hf)", "isotope": "17O", "quadrupole_coupling_size_MHz": 0.981, "highest_NQR_line_MHz": 0.282}, "O5": {"Vzz_1e21_V_per_m2": -1.59, "asymmetry": 0.67, "Vzz_axis": "towards a neighbouring Am", "isotope": "17O", "quadrupole_coupling_size_MHz": 0.983, "highest_NQR_line_MHz": 0.275}, "O6": {"Vzz_1e21_V_per_m2": -1.26, "asymmetry": 0.76, "Vzz_axis": "towards a neighbouring Am", "isotope": "17O", "quadrupole_coupling_size_MHz": 0.783, "highest_NQR_line_MHz": 0.215}}}, "structure": {"cell": {"a": 5.981, "b": 5.982, "c": 8.48, "alpha": 90.41, "beta": 90.21, "gamma": 90.4}, "sites": [["Ba", "2i", 0.0052, 0.5156, 0.7505], ["Sr", "2i", 0.4969, 0.0258, 0.7518], ["Am", "1a", 0, 0, 0], ["Am", "1h", 0.5, 0.5, 0.5], ["Hf", "1b", 0, 0, 0.5], ["Hf", "1e", 0.5, 0.5, 0], ["O", "2i", 0.0713, 0.9927, 0.2572], ["O", "2i", 0.2211, 0.2662, 0.5278], ["O", "2i", 0.2224, 0.2868, 0.9771], ["O", "2i", 0.2701, 0.7845, 0.5414], ["O", "2i", 0.3006, 0.7772, 0.9514], ["O", "2i", 0.44, 0.5466, 0.2394]], "relaxed_in": "r²SCAN", "starting_structure": "a guess, made by putting other elements into another crystal's structure, with its cell estimated from like compounds, by learned potentials and a fit to DFT's volumes"}, "ground_state": {"method": "r²SCAN", "program": "dft", "energy_above_hull_meV_per_atom": 46, "magnetic_order": "ferromagnetic", "kind_of_order_is_decided_in_this_method": false}, "notes_on_the_results": {"notes": ["In 10²¹ V/m², Vzz comes out as −15.5 (asymmetry 0.29) at Am1 and −26.4 (asymmetry 0.48) at Am2. That isn't given as a value, since the f shell may be partly filled, and this calculation can't be relied on for which of its orbitals are filled.", "By Löwdin's projections, O3's p orbital along the axis of Vzz holds 1.59 electrons, and the two across it 1.66 each on average; O4's p orbital along the axis of Vzz holds 1.60 electrons, and the two across it 1.67 each on average; O5's p orbital along the axis of Vzz holds 1.67 electrons, and the two across it 1.65 each on average. These counts move charge from anions to cations, so they compare only between sites with like neighbours, and to about 0.03 electron. In our tests an imbalance of under 0.2 electron followed the gradient poorly.", "The remaining notes are on the crystal's structure and ground state.", "The ground state's moments on americium are the spins alone, without the orbital moments that spin–orbit coupling brings. The real moments on americium, and their order, may be quite different, or they may vanish.", "The magnetic order is undecided, since the lowest states are too close to rank with confidence.", "The gap depends on the order: in r²SCAN and on the same k-points, another state, with opposed spins and no net moment, has a gap that is 0.38 eV wider."]}, "run_times": {"this_property": ["r²SCAN single point with electric field gradients (20 atoms, 160 k-points, spin-polarised): 1.9 min on 16 vCPUs (Intel Xeon).", "r²SCAN single point (20 atoms, 160 k-points, spin-polarised): 3.2 min on 16 vCPUs (Intel Xeon).", "Together these used 82 vCPU-minutes."]}}